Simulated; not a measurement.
{"formula": "Ta6VRu5", "space_group": "Cmmm", "property": "magnetic moments under pressure", "method": {"name": "r²SCAN, from cells of slightly less and more volume with the shape and atoms relaxed, at 0 K", "program": "dft", "known_error": "In our tests of r²SCAN on three strongly magnetic metals, the net moment's fall with pressure was within 12% of the measured one in two of them, but three times too small in YFe₂, and in 29 crystals whose d ln m/d ln V was 1 or more, another meta-GGA found no magnetic order in half, and typically differed by a factor of two in the rest."}, "notes": ["The values leave out spin–orbit coupling."], "caution": "The crystal's structure or ground state is in some doubt; see the notes after the results.", "values": {"log_moment_slope_with_log_volume": 16.8, "hydrostatic_bulk_modulus_GPa": 259}, "structure": {"cell": {"a": 4.425, "b": 13.309, "c": 6.36}, "sites": [["Ta", "4k", 0, 0, 0.2443], ["Ta", "8n", 0, 0.3368, 0.2461], ["V", "2b", 0.5, 0, 0], ["Ru", "2c", 0.5, 0, 0.5], ["Ru", "4i", 0, 0.1694, 0], ["Ru", "4j", 0, 0.168, 0.5]], "relaxed_in": "r²SCAN", "starting_structure": "a calculated one from the Alexandria database"}, "ground_state": {"method": "r²SCAN", "program": "dft", "energy_above_hull_meV_per_atom": 25, "magnetic_order": "ferromagnetic", "kind_of_order_is_decided_in_this_method": false}, "notes_on_the_results": {"notes": ["With 2% less and more volume (steps of 0.02 in ln V), and the shape and atoms relaxed, in the same magnetic order, the pressure changes by +5.39 and −4.95 GPa, which is a bulk modulus of 259 GPa. Each 1% of volume changes a by 0.31%, b by 0.31% and c by 0.38%.", "The integral of the spin density's size, which is 0.06 μB per atom, changes by −35.86% when squeezed and by +31.40% when stretched, so d ln m/d ln V is 16.81. The net moment changes by −0.171 and +0.146 μB per formula unit.", "The remaining notes are on the crystal's structure and ground state.", "The magnetic order is undecided, since the lowest states are too close to rank with confidence. DFT often gives a metal weak moments that the real one lacks, so this one's may not be real."]}, "run_times": {"this_property": ["r²SCAN relaxation in a fixed cell, 8 runs (12 atoms, 480 k-points, spin-polarised): from 61 s to 1.7 min (both of those: 3 steps) on 16 vCPUs (Intel Xeon), summing to 11 min."]}}